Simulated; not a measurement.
{"formula": "CaTiTa(PO4)3", "space_group": "R3c", "property": "relaxed structure and formation energy", "method": {"name": "r²SCAN+U (U = 1.4 eV on Ti)", "program": "dft", "known_error": "On oxides and halides with a U in our tests, it missed measured formation enthalpies by 0.03 eV per atom and volumes by 1% on average. Its competing phases and elements may have used any of our builds. Put on one zero, their energies agreed within 0.13 meV per atom in nine of ten, but about one magnetic run in fifty ended in another state."}, "notes": ["A learned potential took the relaxation's first steps, and DFT finished it. No distortion of lower symmetry was looked for, except any that an order of spins or orbitals brings, so the crystal may be unstable against one.", "The values with spin–orbit coupling rest on a further run, with no atom moved and the spins started along c. All the others leave it out.", "The hull is built from a list of measured and predicted phases of these elements, in the same method. Most of those were relaxed by a learned potential and then loosely by DFT, which in a few left the potential's cell as it was.", "The energies of the metals with a U, and of O₂, F₂ and Cl₂, each have a shift that is fitted to measured formation enthalpies.", "A label such as O1 counts that element's sites, in the structure's order.", "Our list of phases has no other structure of this formula, so none was compared.", "The relaxed crystal is itself among the listed phases, one from the Materials Project.", "Its gap is called direct or indirect in the zone of the magnetic cell, which is twice as large as the crystal's primitive cell and folds its bands.", "The magnetic orders were compared without spin–orbit coupling, which is strong on Ta, and can change which is lowest.", "r²SCAN+U can choose the wrong magnetic order, or give one to a crystal that really has none."], "caution": "Some of these results are doubtful; see the notes after them.", "structure": {"cell": {"a": 8.803, "c": 21.59}, "sites": [["Ca", "6a", 0, 0, -0.0009], ["Ti", "6a", 0, 0, 0.1435], ["Ta", "6a", 0, 0, 0.3521], ["P", "18b", 0.0026, 0.2937, 0.2467], ["O", "18b", 0.0072, 0.1993, 0.189], ["O", "18b", 0.0212, 0.1901, 0.9145], ["O", "18b", 0.14, 0.4645, 0.9734], ["O", "18b", 0.1642, 0.4774, 0.247]], "relaxed_in": "r²SCAN+U (U = 1.4 eV on Ti)", "before_relaxation": {"source": "a calculated one from the Materials Project", "space_group": "R3c", "cell": {"a": 8.854, "c": 21.858}, "sites": [["Ca", "6a", 0, 0, 0], ["Ti", "6a", 0, 0, 0.1436], ["Ta", "6a", 0, 0, 0.3527], ["P", "18b", 0.0025, 0.2921, 0.2467], ["O", "18b", 0.0085, 0.1985, 0.1891], ["O", "18b", 0.0224, 0.1908, 0.9145], ["O", "18b", 0.1436, 0.4662, 0.9729], ["O", "18b", 0.1649, 0.4762, 0.2475]]}}, "values": {"formation_energy_eV_per_atom": -2.877, "energy_above_hull_meV_per_atom": 65, "band_gap_eV": 0.87, "gap_is_direct": true, "least_direct_gap_eV": 0.87, "density_g_per_cm3": 3.81, "volume_Å3_per_atom": 13.42, "magnetic_order": "antiferromagnetic", "kind_of_order_is_decided_in_this_method": true, "net_moment_μB_per_formula_unit": 0.0, "formation_energy_with_spin_orbit_eV_per_atom": -2.877, "band_gap_with_spin_orbit_eV": 0.79, "dimensions_of_bonding": 3, "is_polar": true, "nearest_neighbours_Å": {"P–O": 1.51, "Ti–O": 1.98, "Ta–O": 2.0, "Ca–O": 2.36}, "neighbours": {"Ca": "6 O (3 at 2.36 and 3 at 2.42 Å)", "Ti": "6 O (3 at 1.98 and 3 at 2.09 Å) [TiO₆ octahedron, angles 82 to 98°]", "Ta": "6 O (3 at 2.00 and 3 at 2.08 Å) [TaO₆ octahedron, angles 83 to 98°]", "P": "4 O at 1.51 to 1.56 Å", "O1": "1 P at 1.51 Å and 1 Ti at 1.98 Å (P–O–Ti 154°)", "O2": "1 P at 1.56 Å, 1 Ta at 2.08 Å (P–O–Ta 139°) and 1 Ca at 2.42 Å", "O3": "1 P at 1.54 Å and 1 Ta at 2.00 Å (P–O–Ta 152°)", "O4": "1 P at 1.53 Å, 1 Ti at 2.09 Å (P–O–Ti 140°) and 1 Ca at 2.36 Å"}, "shortest_distances_of_other_pairs_Å": {"Ca–Ti": 3.12, "Ca–Ta": 3.17}, "lowest_mixture_of_other_formulas": [{"formula": "TiPO4", "space_group": "Cmcm", "share_of_atoms": 0.333, "formation_energy_eV_per_atom": -2.883, "structure_is_from": "the Materials Project"}, {"formula": "Ca2P2O7", "space_group": "P4_1", "share_of_atoms": 0.244, "formation_energy_eV_per_atom": -3.098}, {"formula": "TaO(PO4)", "space_group": "Pnma", "share_of_atoms": 0.233, "formation_energy_eV_per_atom": -2.917, "structure_is_from": "the Materials Project"}, {"formula": "CaTa2O3(PO4)2", "space_group": "C2/c", "share_of_atoms": 0.178, "formation_energy_eV_per_atom": -3.057, "structure_is_by_analogy": true}, {"formula": "P", "share_of_atoms": 0.011}], "energy_above_that_mixture_meV_per_atom": 65}, "notes_on_the_results": {"notes": ["Through its 6 O, Ca shares faces with 1 Ti and 1 Ta, and corners with 6 P. Through its 6 O, Ti shares a face with 1 Ca, and corners with 6 P. Through its 6 O, Ta shares a face with 1 Ca, and corners with 6 P. Through its 4 O, P shares corners with 2 Ca, 2 Ti and 2 Ta.", "The formation energy is relative to fcc Ca, Ti's fitted energy, bcc Ta, black P (measured enthalpies usually start from red P or else from white P, which lies higher) and O₂'s fitted energy.", "Occupations of the d shells' natural orbitals, out of 1 for each spin, with U = 1.4 eV on Ti: Ti, majority 0.98, 0.20 × 2, 0.10 × 2 and minority 0.19 × 2, 0.09 × 2, 0.07.", "The electrons with a U may settle in several states, and this is the lowest that a search found in this cell.", "The crystal has moments on Ta, which has no U, and in our tests on such compounds the gap in r²SCAN+U was typically a third of HSE06's."]}, "run_times": {"relaxation_and_ground_state": ["The learned potential PET-MAD, first guess at the structure, which DFT may not use (36 atoms): 19 s on 4 vCPUs (AMD EPYC).", "r²SCAN+U single point, 6 runs (36 atoms, 3×3×3 k-mesh): from 15 s (light settings) to 54 s (spin-polarised) on 4 vCPUs (AMD EPYC), summing to 3.1 min.", "r²SCAN+U single point, 17 runs (spin-polarised): from 8 s (36 atoms, 3×3×3 k-mesh, light settings) to 97 s (72 atoms, 54 k-points) on 16 vCPUs (AMD EPYC), summing to 7.4 min.", "r²SCAN+U search for the lowest filling of the orbitals (36 atoms, 9 k-points, spin-polarised, light settings): 5.1 min on 4 vCPUs (AMD EPYC).", "r²SCAN+U search for the lowest filling of the orbitals (72 atoms, 4 k-points, spin-polarised, light settings): 35 s on 16 vCPUs (AMD EPYC).", "r²SCAN+U relaxation (36 atoms, 50 k-points, spin-polarised, 6 steps): 44 s on 16 vCPUs (AMD EPYC).", "r²SCAN+U single point with band energies, 3 runs (72 atoms, spin-polarised): from 64 s (18 k-points, bands at 14 k-points) to 4.1 min (54 k-points, bands at 64 k-points) on 16 vCPUs (AMD EPYC), summing to 8.1 min.", "r²SCAN+U+SOC single point with band energies (72 atoms, 18 k-points, bands at 14 k-points): 3.9 min on 16 vCPUs (AMD EPYC).", "Together these used 6.1 vCPU-hours."]}}